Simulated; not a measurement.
{"material": "amorphous SiO₂/largely crystalline HfO₂ with an oxide layer of 75% Li and 25% Y", "family": "dipole layers between amorphous silica and largely crystalline hafnia", "design": {"dopant": "Y", "codopant": "Li", "share": 75}, "added_cations_1e14_per_cm2": {"Li": 5.44, "Y": 1.81}, "method": "Learned potentials made this structure. NEP89 quenched the two films, and PET-MAD relaxed them, and then, with every mass set to 25 u, melted the middle of the stack at 5000 K, held it at 3200 K for 4.5 ps, cooled it to 1400 K in 9 ps and then to 100 K, and relaxed it. r²SCAN at 500 eV (PAW, Γ point, dipole correction) then relaxed it for up to 12 steps, towards 0.12 eV/Å. Atoms tagged 0 stayed where the potentials put them, and those tagged 2 moved as one body. The undoped stacks' and crystalline oxides' values were calculated beforehand in the DFT code, with the same PAW files. A threshold shift is the vacuum step of a blank, which is the same stack with a layer of HfO₂, less this stack's.", "check_against_measurements": "This method missed its check: for six elements, differences between mean shifts were 0.32 V off, where 0.25 was allowed and predicting no change gives 0.44. That supports a large change's direction, and not its size. The other quantities are unchecked. No measured shift was compared for Li. Measured with Y alone, in other stacks: −0.14 V for 0.1 nm of its oxide, and −0.22 V for 0.7 nm (Zheng et al., IEEE Transactions on Electron Devices, 2022).", "limits": "There is no silicon channel, gate metal or fixed charge, and the layer was put at the interface by hand. The potentials have no explicit long-range electrostatics. PET-MAD's energies favour large dipoles more than r²SCAN's do, so it probably exaggerates differences between layers. The slab's free faces can set its gap. The melt's height is fixed by an assumed volume for each oxide, which the added thickness mostly repeats.", "note": "This is one small glass. Its step scatters from glass to glass by 0.6 to 1.2 V, depending on the layer, so only the mean of many is a prediction. A state's shares are as the DFT code divides it among the atoms, and another division would give other shares.", "zero_of_the_shifts": "The blank only adds HfO₂ to HfO₂, which should shift nothing, yet its vacuum step lies 0.26 ± 0.05 V from that of the stack with no layer, for an unknown cause. So the zero of these shifts is unsure by about that much, and those from the blank were mostly more negative than the measured ones.", "threshold_shift_of_all_cells_V": {"mean": -0.751, "standard_error": 0.082, "cells": 127, "mean_from_the_stack_with_no_layer": -0.49}, "r2SCAN": {"vacuum_step_hafnia_less_silica_eV": -0.126, "slab_gap_eV": 3.619, "highest_filled_state_shares": {"O": 0.93, "Si": 0.04, "Hf": 0.01, "Li": 0.02, "Y": 0.0}, "lowest_empty_state_shares": {"O": 0.64, "Si": 0.29, "Hf": 0.0, "Li": 0.07, "Y": 0.0}, "threshold_shift_V": -1.877, "largest_force_left_eV_per_angstrom": 0.074, "dopants": {"Li": {"effective_coordination_number": 2.54, "oxygen_bond_angstrom": 1.948, "share_of_its_oxygens_on_Si": 0.87, "share_of_its_oxygens_on_Hf": 0.4}, "Y": {"effective_coordination_number": 4.86, "oxygen_bond_angstrom": 2.261, "share_of_its_oxygens_on_Si": 0.67, "share_of_its_oxygens_on_Hf": 0.67}}, "Si_O_Si_bridges": 38, "oxygens_on_one_Si": 20, "O_O_bonds": 0}, "structure_from_the_learned_potentials": {"cell_angstrom": [10.5, 10.5, 29.0], "elements": "O O Si O Si Si Si O O O O Si O O O O O O O Si O Si O Si O Si Si O O Si O Si O O O O O Si O O Si O Si Si O O Si O O O O Si Si O O O Si O Si O O O O O O O O Si O Si Si O Hf O O Hf O Hf O O Hf O Hf O O O O O Hf Hf O O Hf O O O O Hf O O Hf O O O O O O O Hf Hf O O O O Hf O Hf O Hf Hf O O Hf Hf Hf O O Hf O O Hf O Hf O O O O Hf O Hf O O O O Li O O O Y Li Li Li Li O Li O O Y", "tags": "01110001101101101001010101101101101111000100010111111011000110001001110122111111122221211221121121211211112212212122222112221121222221112211212111111111111111", "positions_angstrom": [[1.367, 3.552, 9.458], [3.361, 6.034, 11.087], [6.057, 3.591, 10.522], [5.628, 2.061, 10.64], [2.68, 0.043, 7.663], [1.785, 3.06, 7.962], [7.221, 2.867, 6.347], [7.327, 8.052, 11.283], [0.147, 7.868, 12.024], [1.906, 1.447, 7.895], [0.109, 2.285, 11.554], [8.477, 5.019, 10.683], [5.672, 4.278, 9.05], [10.38, 7.843, 15.386], [7.947, 5.741, 12.005], [3.459, 10.0, 9.009], [5.334, 4.394, 11.681], [0.466, 3.497, 7.037], [2.461, 7.602, 8.989], [8.425, 3.631, 15.543], [6.526, 1.433, 5.946], [3.808, 9.41, 15.11], [8.234, 2.994, 7.699], [7.606, 9.594, 10.994], [9.153, 5.465, 6.969], [5.409, 1.14, 11.964], [8.518, 0.829, 16.325], [6.089, 9.77, 7.18], [9.152, 10.073, 11.385], [7.076, 7.011, 12.521], [8.081, 5.749, 9.287], [0.16, 9.292, 11.34], [8.962, 2.079, 15.345], [5.876, 3.805, 6.56], [3.434, 4.837, 18.017], [10.058, 4.807, 10.658], [7.694, 3.575, 10.672], [0.662, 3.656, 11.025], [10.291, 7.312, 8.282], [7.688, 7.738, 7.757], [4.943, 3.433, 7.87], [9.825, 0.345, 17.153], [8.811, 6.591, 8.09], [9.366, 3.856, 6.817], [3.839, 0.305, 6.515], [3.523, 8.653, 11.122], [5.399, 0.698, 6.912], [1.458, 4.443, 12.251], [1.38, 2.936, 17.582], [5.652, 1.831, 13.346], [1.118, 0.481, 15.117], [2.052, 4.449, 13.83], [4.386, 5.598, 12.224], [5.242, 8.067, 8.97], [6.57, 10.491, 11.814], [8.868, 4.071, 17.116], [3.756, 8.474, 9.541], [8.5, 3.417, 5.427], [6.584, 8.789, 8.347], [3.872, 0.636, 11.813], [3.264, 9.277, 13.583], [1.533, 9.385, 7.366], [3.312, 3.668, 7.66], [7.314, 9.8, 9.396], [7.247, 1.382, 17.21], [0.505, 9.265, 9.759], [5.182, 1.82, 8.102], [2.992, 9.832, 12.12], [6.868, 3.67, 15.292], [4.727, 4.518, 16.958], [1.046, 8.33, 8.545], [1.39, 10.207, 11.985], [8.418, 9.634, 22.038], [4.92, 0.569, 23.566], [10.492, 8.721, 18.069], [2.301, 1.808, 16.08], [1.302, 9.486, 19.995], [0.878, 9.378, 16.293], [2.714, 8.519, 15.929], [2.056, 6.961, 19.362], [0.127, 7.41, 19.47], [10.165, 5.502, 21.757], [1.414, 4.383, 22.042], [3.168, 0.246, 21.754], [3.166, 5.493, 21.748], [2.129, 0.1, 17.555], [10.168, 0.251, 21.746], [6.091, 4.17, 17.904], [10.121, 5.966, 16.023], [6.668, 6.969, 23.139], [1.416, 0.568, 23.567], [1.39, 5.464, 14.922], [2.901, 3.101, 19.337], [1.413, 3.01, 23.517], [10.361, 5.8, 18.107], [8.371, 7.16, 19.415], [4.913, 3.011, 23.521], [7.122, 8.334, 15.695], [3.166, 2.967, 21.56], [9.316, 4.698, 14.715], [10.27, 3.696, 18.753], [8.415, 5.822, 23.573], [4.15, 3.083, 16.328], [5.282, 8.778, 15.159], [1.637, 1.466, 19.758], [1.334, 4.296, 19.945], [10.166, 8.224, 21.56], [6.667, 8.223, 21.556], [7.564, 5.703, 18.273], [10.168, 6.972, 23.145], [4.917, 5.82, 23.562], [4.554, 4.333, 20.056], [10.168, 2.975, 21.559], [8.328, 4.342, 19.683], [3.168, 6.966, 23.135], [3.167, 8.219, 21.552], [10.168, 1.718, 23.14], [6.669, 0.25, 21.749], [6.668, 1.716, 23.144], [3.836, 6.156, 19.5], [8.493, 9.829, 19.893], [8.418, 0.568, 23.566], [1.417, 9.633, 22.038], [3.167, 1.716, 23.145], [6.775, 8.584, 19.399], [5.739, 6.77, 19.036], [8.416, 8.263, 23.512], [3.074, 0.028, 19.326], [4.916, 8.261, 23.51], [8.419, 3.01, 23.514], [4.916, 4.378, 22.042], [6.668, 5.498, 21.75], [8.417, 4.385, 22.044], [4.256, 1.639, 19.016], [7.754, 7.608, 13.838], [6.812, 8.954, 17.54], [1.419, 8.262, 23.511], [4.918, 9.632, 22.038], [9.268, 1.983, 19.147], [10.249, 0.208, 19.184], [1.419, 5.821, 23.568], [2.005, 2.917, 14.366], [6.662, 2.971, 21.563], [4.913, 5.848, 16.15], [1.545, 6.53, 11.782], [7.988, 10.129, 15.362], [3.545, 5.12, 13.561], [8.108, 6.632, 16.546], [6.965, 2.51, 19.152], [9.671, 7.737, 13.597], [3.367, 6.532, 15.386], [2.937, 5.552, 9.446], [0.844, 1.513, 13.317], [5.495, 6.716, 12.687], [8.945, 1.726, 11.191], [4.89, 9.519, 19.866], [3.891, 0.495, 15.551], [5.772, 1.844, 15.427]]}, "structure_after_r2SCAN": {"cell_angstrom": [10.5, 10.5, 29.0], "elements": "O O Si O Si Si Si O O O O Si O O O O O O O Si O Si O Si O Si Si O O Si O Si O O O O O Si O O Si O Si Si O O Si O O O O Si Si O O O Si O Si O O O O O O O O Si O Si Si O Hf O O Hf O Hf O O Hf O Hf O O O O O Hf Hf O O Hf O O O O Hf O O Hf O O O O O O O Hf Hf O O O O Hf O Hf O Hf Hf O O Hf Hf Hf O O Hf O O Hf O Hf O O O O Hf O Hf O O O O Li O O O Y Li Li Li Li O Li O O Y", "tags": "01110001101101101001010101101101101111000100010111111011000110001001110122111111122221211221121121211211112212212122222112221121222221112211212111111111111111", "positions_angstrom": [[1.367, 3.552, 9.458], [3.48, 6.062, 10.996], [6.092, 3.569, 10.503], [5.658, 2.04, 10.605], [2.68, 0.043, 7.663], [1.785, 3.06, 7.962], [7.221, 2.867, 6.347], [7.422, 8.031, 11.216], [0.243, 7.864, 11.996], [1.906, 1.447, 7.895], [0.148, 2.318, 11.603], [8.498, 4.997, 10.664], [5.672, 4.278, 9.05], [10.537, 7.868, 15.279], [7.984, 5.709, 11.991], [3.459, 10.0, 9.009], [5.404, 4.384, 11.669], [0.466, 3.497, 7.037], [2.461, 7.602, 8.989], [8.635, 3.652, 15.413], [6.526, 1.433, 5.946], [3.981, 9.409, 15.056], [8.234, 2.994, 7.699], [7.653, 9.59, 10.979], [9.153, 5.465, 6.969], [5.463, 1.132, 11.944], [8.737, 0.859, 16.189], [6.089, 9.77, 7.18], [9.192, 10.068, 11.397], [7.162, 7.018, 12.473], [8.081, 5.749, 9.287], [0.206, 9.303, 11.344], [9.216, 2.108, 15.22], [5.876, 3.805, 6.56], [3.652, 4.86, 17.908], [10.078, 4.805, 10.631], [7.728, 3.551, 10.634], [0.686, 3.678, 11.033], [10.291, 7.312, 8.282], [7.688, 7.738, 7.757], [4.943, 3.433, 7.87], [10.014, 0.336, 17.032], [8.811, 6.591, 8.09], [9.366, 3.856, 6.817], [3.839, 0.305, 6.515], [3.521, 8.663, 11.114], [5.399, 0.698, 6.912], [1.521, 4.501, 12.206], [1.582, 2.947, 17.474], [5.761, 1.865, 13.29], [1.301, 0.5, 15.013], [2.161, 4.479, 13.77], [4.483, 5.627, 12.154], [5.242, 8.067, 8.97], [6.602, 10.46, 11.808], [9.094, 4.122, 16.972], [3.756, 8.474, 9.541], [8.5, 3.417, 5.427], [6.584, 8.789, 8.347], [3.917, 0.647, 11.817], [3.352, 9.262, 13.56], [1.533, 9.385, 7.366], [3.312, 3.668, 7.66], [7.314, 9.8, 9.396], [7.489, 1.428, 17.087], [0.505, 9.265, 9.759], [5.182, 1.82, 8.102], [3.033, 9.845, 12.121], [7.081, 3.65, 15.157], [4.927, 4.532, 16.838], [1.046, 8.33, 8.545], [1.435, 10.22, 11.978], [8.664, 9.634, 21.908], [5.166, 0.57, 23.435], [10.707, 8.727, 17.948], [2.483, 1.811, 15.991], [1.529, 9.491, 19.863], [1.059, 9.388, 16.179], [2.913, 8.518, 15.909], [2.275, 6.976, 19.223], [0.347, 7.432, 19.355], [10.411, 5.502, 21.626], [1.659, 4.383, 21.912], [3.414, 0.246, 21.623], [3.412, 5.494, 21.617], [2.283, 0.133, 17.452], [10.414, 0.252, 21.615], [6.298, 4.167, 17.765], [10.274, 5.992, 15.938], [6.913, 6.97, 23.008], [1.661, 0.568, 23.436], [1.547, 5.495, 14.881], [3.158, 3.104, 19.223], [1.659, 3.01, 23.386], [10.582, 5.822, 17.998], [8.573, 7.175, 19.283], [5.158, 3.012, 23.39], [7.3, 8.382, 15.621], [3.411, 2.968, 21.43], [9.493, 4.748, 14.582], [10.515, 3.726, 18.645], [8.66, 5.822, 23.442], [4.333, 3.096, 16.221], [5.465, 8.805, 15.052], [1.902, 1.478, 19.658], [1.586, 4.306, 19.821], [10.412, 8.225, 21.429], [6.912, 8.223, 21.425], [7.744, 5.715, 18.169], [10.413, 6.972, 23.014], [5.162, 5.821, 23.431], [4.798, 4.341, 19.925], [10.414, 2.976, 21.428], [8.551, 4.358, 19.554], [3.413, 6.967, 23.005], [3.412, 8.22, 21.421], [10.414, 1.718, 23.01], [6.914, 0.251, 21.618], [6.913, 1.716, 23.013], [4.045, 6.172, 19.404], [8.732, 9.842, 19.764], [8.664, 0.569, 23.436], [1.662, 9.634, 21.907], [3.413, 1.717, 23.014], [7.001, 8.596, 19.282], [5.949, 6.79, 18.904], [8.662, 8.264, 23.381], [3.295, 0.032, 19.2], [5.162, 8.262, 23.379], [8.664, 3.01, 23.383], [5.162, 4.379, 21.911], [6.913, 5.498, 21.62], [8.663, 4.386, 21.913], [4.476, 1.632, 18.837], [7.873, 7.628, 13.761], [6.999, 9.051, 17.434], [1.665, 8.262, 23.38], [5.164, 9.633, 21.907], [9.51, 2.007, 19.002], [10.476, 0.23, 19.061], [1.665, 5.821, 23.437], [2.139, 2.947, 14.282], [6.908, 2.972, 21.432], [5.104, 5.853, 16.013], [1.685, 6.585, 11.791], [8.17, 10.172, 15.228], [3.629, 5.173, 13.479], [8.274, 6.676, 16.456], [7.22, 2.527, 19.043], [9.779, 7.721, 13.548], [3.507, 6.532, 15.347], [2.922, 5.559, 9.405], [0.943, 1.559, 13.335], [5.577, 6.751, 12.614], [8.949, 1.748, 11.43], [5.121, 9.523, 19.747], [4.074, 0.495, 15.477], [5.959, 1.844, 15.368]]}, "run_times": ["melt and quench of 2 cells with the learned potential PET-MAD, 64 runs (158 atoms): 1,985 to 5,179 s each on 4 vCPUs (AMD EPYC, Intel Xeon).", "r²SCAN relaxation, 127 runs (158 atoms): 90 to 595 s each on 16 vCPUs (AMD EPYC, Intel Xeon).", "HSE06 single point, 4 runs (158 atoms): 403 to 1,016 s each on 16 vCPUs (AMD EPYC, Intel Xeon)."]}